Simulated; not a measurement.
{"formula": "CeYbS3", "space_group": "Pnma", "property": "a calculation that gave no result", "of": {"calculation": "relaxation and ground state"}, "method": {"name": "r²SCAN", "program": "dft"}, "structure": {"cell": {"a": 16.368, "b": 3.956, "c": 21.058}, "sites": [["Ce", "4c", 0.1615, 0.25, 0.2448], ["Ce", "4c", 0.1936, 0.25, 0.9205], ["Ce", "4c", 0.3297, 0.25, 0.0865], ["Yb", "4c", 0.0668, 0.25, 0.4205], ["Yb", "4c", 0.0947, 0.25, 0.7506], ["Yb", "4c", 0.4436, 0.25, 0.5693], ["S", "4c", 0.0435, 0.25, 0.5528], ["S", "4c", 0.1586, 0.25, 0.0643], ["S", "4c", 0.2095, 0.25, 0.4832], ["S", "4c", 0.229, 0.25, 0.6783], ["S", "4c", 0.3203, 0.25, 0.3162], ["S", "4c", 0.3534, 0.25, 0.8511], ["S", "4c", 0.4395, 0.25, 0.4416], ["S", "4c", 0.447, 0.25, 0.694], ["S", "4c", 0.463, 0.25, 0.1826]], "relaxed_in": null, "starting_structure": "a measured one from the Crystallography Open Database"}, "notes_on_the_results": {"notes": ["It was stopped before it finished."]}, "run_times": {"relaxation_and_ground_state": ["The learned potential PET-MAD, first guess at the structure, which DFT may not use (60 atoms): 21 s on 4 vCPUs (Intel Xeon).", "r²SCAN single point, 2 runs (60 atoms, 8 k-points, spin-polarised): 2.5 to 3.1 h each on 16 vCPUs (Intel Xeon).", "r²SCAN relaxation, with its SCF unconverged, 5 runs (60 atoms, spin-polarised): from 15 min (12 k-points) to 2.1 h (32 k-points) on 16 vCPUs, summing to 4.9 h.", "r²SCAN relaxation, out of memory, 2 runs (60 atoms, 32 k-points, spin-polarised): 6 to 11 s each on 32 vCPUs (AMD EPYC).", "r²SCAN relaxation (60 atoms, 12 k-points, spin-polarised, 6 steps): 4.0 h on 32 vCPUs (Intel Xeon).", "Together these used 293 vCPU-hours."]}}